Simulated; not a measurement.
{"formula": "Ru2NbSn", "space_group": "I4/mmm", "property": "Mössbauer parameters", "of": {"nucleus": "99Ru"}, "method": {"name": "r²SCAN", "program": "dft", "known_error": "In our tests its isomer shifts missed 11 measured ones by 0.06 mm/s on average, of a range of 1.9."}, "notes": ["The parameters are for atoms at rest. Velocities are for the γ ray of 89.4 keV. The coupling is eQVzz, for the excited level's tabulated quadrupole moment Q of +231 mb (Stone, IAEA, INDC(NDS)-0833, 2021).", "The hyperfine field rests on the calculated magnetic order, leaves out its orbital and dipolar parts, which can be as large, and isn't given as a value. In our tests on two oxides, with parallel spins, it was 0.9 and 2.9 times the measured one.", "The isomer shift is against Ru metal, from the density at the nucleus by a straight line that is fitted to the measured shifts of 11 sites. Four of those are complex ions, which we calculated in salts of our own choice. We haven't compared this nucleus's calculated couplings with measured ones.", "Spin–orbit coupling is left out, which can move the gradients at and beside Sn. In our tests it moved some heavy elements' by next to nothing, and Bi's in Bi₂Se₃ by over half.", "The gradients are those of the magnetic state, whose order, uneven filling of the orbitals or slight distortion can give a site a gradient or an asymmetry that the structure's symmetry forbids.", "The remaining notes are on the crystal's structure and ground state.", "The magnetic orders were compared without spin–orbit coupling, which is strong on Ru, and can change which is lowest.", "r²SCAN can give a metal moments that are too large, or that the real one lacks, and can choose the wrong order."], "caution": "The crystal's structure or ground state is in some doubt; see the notes after the results.", "structure": {"cell": {"a": 4.57, "c": 6.172}, "sites": [["Ru", "4d", 0, 0.5, 0.25], ["Nb", "2a", 0, 0, 0], ["Sn", "2b", 0, 0, 0.5]], "relaxed_in": "r²SCAN", "starting_structure": "a calculated one from the Open Quantum Materials Database"}, "values": {"sites": {"Ru": {"isomer_shift_mm_per_s": -0.49, "quadrupole_coupling_mm_per_s": -0.02, "Vzz_1e21_V_per_m2": -0.27, "asymmetry": 0, "Vzz_axis": "along c (towards a neighbouring Ru)", "contact_hyperfine_field_T": null}}}, "ground_state": {"method": "r²SCAN", "program": "dft", "energy_above_hull_meV_per_atom": 44, "magnetic_order": "antiferromagnetic"}, "notes_on_the_results": {"notes": ["At Ru the calculation gives a contact hyperfine field of size 0.7 T.", "By Löwdin's projections, Ru's d orbitals hold 7.50 electrons, and dxy + dx²−y² − (dxz + dyz)/2 − dz² is +0.05, with z along the axis of Vzz. These counts move charge from anions to cations, so they compare only between sites with like neighbours, and to about 0.03 electron. A positive imbalance makes Vzz more positive, but uneven p orbitals, which aren't counted, often outweigh it.", "The remaining notes are on the crystal's structure and ground state.", "The crystal's relaxation began in space group Fm-3m with 4 atoms in the primitive cell, and didn't keep that symmetry.", "Another structure of this formula, one from OQMD in space group I4/mmm too, with much the same sites, lies 23 meV per atom below the crystal.", "Against the structure on which the magnetic orders were first compared, the lowest one's relaxation strains the crystal by up to 3.0%."]}, "run_times": {"this_property": ["r²SCAN single point with electric field gradients, 2 runs (8 atoms, spin-polarised): 27 s (2,916 k-points) and 27 s (1,372 k-points) on 16 vCPUs.", "r²SCAN single point (8 atoms, 1,728 k-points, spin-polarised): 46 s on 16 vCPUs (Intel Xeon).", "Together these used 27 vCPU-minutes."]}}